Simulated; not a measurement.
{"formula": "SnCl4·5H2O", "space_group": "C2/c", "property": "electric field gradients and quadrupole couplings", "method": {"name": "r²SCAN+rVV10", "program": "dft", "known_error": "In our tests on 74 crystals, 83 quadrupole couplings of various elements lay typically 10% from the measured ones, and within 25% four times in five, though small ones can be far off."}, "notes": ["The gradients are for atoms at rest. Vzz is the tensor's principal value of largest size. A coupling is the size of eQVzz/h, for the isotope's tabulated quadrupole moment Q (Stone, IAEA, INDC(NDS)-0833, 2021). A site's number counts its element's sites in the structure's order.", "Spin–orbit coupling is left out, which can move the gradients at and beside Sn. In our tests it moved some heavy elements' by next to nothing, and Bi's in Bi₂Se₃ by over half.", "Our tests had no ²H. Where water or a CH₃, NH₃ or NH₄ group turns, a measured coupling is an average, and can be far smaller.", "The remaining notes are on the crystal's structure and ground state.", "In a crystal of molecules, the gap in r²SCAN+rVV10 was typically 35 to 45% narrower than by G₀W₀ in our tests."], "caution": "Some of these results are doubtful; see the notes after them.", "values": {"sites": {"Sn": {"Vzz_1e21_V_per_m2": -2.61, "asymmetry": 0.29}, "O1": {"Vzz_1e21_V_per_m2": -13.9, "asymmetry": 0.78, "isotope": "17O", "quadrupole_coupling_size_MHz": 8.63, "highest_NQR_line_MHz": 2.37}, "O2": {"Vzz_1e21_V_per_m2": -14.5, "asymmetry": 0.38, "isotope": "17O", "quadrupole_coupling_size_MHz": 8.95, "highest_NQR_line_MHz": 2.62}, "O3": {"Vzz_1e21_V_per_m2": -11.4, "asymmetry": 0.95, "isotope": "17O", "quadrupole_coupling_size_MHz": 7.08, "highest_NQR_line_MHz": 1.89}, "H1": {"Vzz_1e21_V_per_m2": 3.98, "asymmetry": 0.11, "isotope": "2H", "quadrupole_coupling_size_MHz": 0.275, "highest_NQR_line_MHz": 0.214}, "H2": {"Vzz_1e21_V_per_m2": 3.02, "asymmetry": 0.11, "isotope": "2H", "quadrupole_coupling_size_MHz": 0.208, "highest_NQR_line_MHz": 0.162}, "H3": {"Vzz_1e21_V_per_m2": 2.71, "asymmetry": 0.17, "isotope": "2H", "quadrupole_coupling_size_MHz": 0.187, "highest_NQR_line_MHz": 0.148}, "H4": {"Vzz_1e21_V_per_m2": 2.72, "asymmetry": 0.15, "isotope": "2H", "quadrupole_coupling_size_MHz": 0.188, "highest_NQR_line_MHz": 0.148}, "H5": {"Vzz_1e21_V_per_m2": 3.83, "asymmetry": 0.09, "isotope": "2H", "quadrupole_coupling_size_MHz": 0.264, "highest_NQR_line_MHz": 0.204}, "Cl1": {"Vzz_1e21_V_per_m2": 18.4, "asymmetry": 0.1, "Vzz_axis": "towards a neighbouring Sn", "isotope": "35Cl", "quadrupole_coupling_size_MHz": 36.4, "highest_NQR_line_MHz": 18.2}, "Cl2": {"Vzz_1e21_V_per_m2": 17.0, "asymmetry": 0.12, "Vzz_axis": "towards a neighbouring Sn", "isotope": "35Cl", "quadrupole_coupling_size_MHz": 33.6, "highest_NQR_line_MHz": 16.9}}}, "structure": {"cell": {"a": 12.274, "b": 9.69, "c": 8.51, "beta": 105.08}, "sites": [["Sn", "4e", 0, 0.2407, 0.25], ["O", "4e", 0, 0.6858, 0.25], ["O", "8f", 0.0795, 0.0725, 0.3917], ["O", "8f", 0.1434, 0.1145, 0.7094], ["H", "8f", 0.0301, 0.3749, 0.8417], ["H", "8f", 0.0964, 0.1948, 0.7221], ["H", "8f", 0.1125, 0.0805, 0.5118], ["H", "8f", 0.116, 0.002, 0.3366], ["H", "8f", 0.2207, 0.1475, 0.747], ["Cl", "8f", 0.115, 0.4023, 0.437], ["Cl", "8f", 0.14, 0.2243, 0.0969]], "relaxed_in": "r²SCAN+rVV10", "starting_structure": "a measured one from the Crystallography Open Database"}, "ground_state": {"method": "r²SCAN+rVV10", "program": "dft", "energy_above_hull_meV_per_atom": 0, "magnetic_order": "none"}, "notes_on_the_results": {"notes": ["By Löwdin's projections, Cl1's p orbital along the axis of Vzz holds 1.61 electrons, and the two across it 1.93 each on average; Cl2's p orbital along the axis of Vzz holds 1.63 electrons, and the two across it 1.93 each on average. These counts move charge from anions to cations, so they compare only between sites with like neighbours, and to about 0.03 electron. In our tests such counts followed large changes of a gradient, but not always those of about 10%.", "Where the asymmetry is near 1, Vzz's sign and axis say little."]}, "run_times": {"this_property": ["r²SCAN+rVV10 single point with electric field gradients (40 atoms, 84 k-points): 14 s on 16 vCPUs (AMD EPYC).", "r²SCAN+rVV10 single point (40 atoms, 84 k-points): 20 s on 16 vCPUs (AMD EPYC).", "Together these used 9.1 vCPU-minutes."]}}